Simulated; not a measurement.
{"formula": "Sr3Pt2Cu4", "space_group": "C2/m", "property": "relaxed structure and formation energy", "method": {"name": "r²SCAN", "program": "our DFT code", "known_error": "On alloys and other crystals with few anions or none in our tests, it missed measured formation enthalpies by 0.05 eV per atom and volumes by 1.5% on average. Its competing phases and elements may have used any of our builds. Put on one zero, their energies agreed within 0.13 meV per atom in nine of ten, but about one magnetic run in fifty ended in another state."}, "notes": ["A learned potential took the relaxation's first steps, and DFT finished it. No distortion of lower symmetry was looked for, except any that an order of spins or orbitals brings, so the crystal may be unstable against one.", "The values with spin–orbit coupling rest on a further run, with no atom moved. All the others leave it out. In our tests on six compounds, our DFT code and VASP differed by 0.01 eV per atom on average in the coupling's effect on the formation energy.", "The hull is built from a list of measured and predicted phases of these elements, in the same method. Most of those were relaxed by a learned potential and then loosely by DFT, which in a few left the potential's cell as it was.", "In our tests the cohesive energies of 22 transition metals missed by 0.4 eV per atom on average, and a compound carries its elements' errors in proportion.", "The states at the Fermi level are averaged over about 0.1 eV.", "A label such as Sr1 counts that element's sites, in the structure's order.", "The formation energy is relative to fcc Sr (ferromagnetic in r²SCAN, unlike the real metal; the moments lower that metal by about 8 meV per Sr atom), fcc Pt and fcc Cu.", "Our list of phases has no other structure of this formula, so none was compared."], "values": {"formation_energy_eV_per_atom": -0.394, "energy_above_hull_meV_per_atom": 55, "cohesive_energy_eV_per_atom": 3.99, "band_gap_eV": 0.0, "states_at_fermi_level_per_eV_per_atom": 0.32, "unenhanced_sommerfeld_coefficient_mJ_per_K2_per_mol_of_atoms": 0.75, "density_g_per_cm3": 7.55, "volume_Å3_per_atom": 22.18, "magnetic_order": "none", "formation_energy_with_spin_orbit_eV_per_atom": -0.37, "band_gap_with_spin_orbit_eV": 0.0, "states_at_fermi_level_with_spin_orbit_per_eV_per_atom": 0.33, "dimensions_of_bonding": 3, "is_polar": false, "nearest_neighbours_Å": {"Cu–Cu": 2.39, "Pt–Cu": 2.48, "Sr–Pt": 3.22}, "neighbours": {"Sr1": "4 Pt at 3.23 Å and 8 Cu (2 at 3.23 and 6 at 3.25 Å)", "Sr2": "4 Pt (1 at 3.22, 2 at 3.23 and 1 at 3.28 Å) and 8 Cu at 3.23 to 3.27 Å", "Pt": "3 Cu (2 at 2.48 and 1 at 2.49 Å) and 6 Sr (1 at 3.22, 4 at 3.23 and 1 at 3.28 Å)", "Cu1": "1 Cu at 2.39 Å, 2 Pt at 2.48 Å and 6 Sr (2 at 3.23, 2 at 3.24 and 2 at 3.25 Å)", "Cu2": "2 Cu at 2.45 Å, 1 Pt at 2.49 Å and 6 Sr at 3.23 to 3.27 Å"}, "lowest_mixture_of_other_formulas": [{"formula": "SrCu13", "space_group": "Fm-3c", "share_of_atoms": 0.479, "formation_energy_eV_per_atom": -0.031, "structure_is_by_analogy": true}, {"formula": "Sr3Pt2", "space_group": "R-3", "share_of_atoms": 0.385, "formation_energy_eV_per_atom": -0.808, "structure_is_from": "the Materials Project"}, {"formula": "SrPt", "space_group": "P6_3/mmc", "share_of_atoms": 0.137, "formation_energy_eV_per_atom": -0.902, "structure_is_by_analogy": true}], "energy_above_that_mixture_meV_per_atom": 55}, "structure": {"cell": {"a": 11.213, "b": 4.272, "c": 8.515, "beta": 101.81}, "sites": [["Sr", "2a", 0, 0, 0], ["Sr", "4i", 0.3297, 0, 0.3376], ["Pt", "4i", 0.3913, 0, 0.7237], ["Cu", "4i", 0.0506, 0, 0.3895], ["Cu", "4i", 0.2768, 0, 0.9457]], "relaxed_in": "r²SCAN", "before_relaxation": {"source": "a calculated one from the Alexandria database", "space_group": "C2/m", "cell": {"a": 11.236, "b": 4.351, "c": 8.58, "beta": 102.61}, "sites": [["Sr", "2a", 0, 0, 0], ["Sr", "4i", 0.3294, 0, 0.3377], ["Pt", "4i", 0.3918, 0, 0.7234], ["Cu", "4i", 0.0511, 0, 0.3888], ["Cu", "4i", 0.2768, 0, 0.946]]}}, "notes_on_the_results": {"notes": ["No lower state came from starting with parallel or opposed spins."]}, "run_times": {"relaxation_and_ground_state": ["The learned potential PET-MAD, first guess at the structure, which DFT may not use (9 atoms): 15 s on 4 vCPUs (AMD EPYC).", "Our DFT code, r²SCAN single point, 4 runs (9 atoms): from 13 s (48 k-points, spin-polarised) to 16 s (192 k-points, light settings) on 4 vCPUs (AMD EPYC), summing to 59 s.", "Our DFT code, r²SCAN single point, 9 runs: from 9 s (9 atoms, 192 k-points, spin-polarised, light settings) to 33 s (18 atoms, 96 k-points, spin-polarised, light settings) on 16 vCPUs (AMD EPYC), summing to 2.8 min.", "Our DFT code, r²SCAN relaxation (9 atoms, 200 k-points, 4 steps): 12 s on 16 vCPUs (AMD EPYC).", "Our DFT code, r²SCAN single point with band energies (9 atoms, 240 k-points, bands at 347 k-points): 19 s on 16 vCPUs (AMD EPYC).", "Our DFT code, r²SCAN single point with density of states (9 atoms, 108 k-points, 864-point k-mesh for the density of states): 18 s on 16 vCPUs (AMD EPYC).", "Our DFT code, r²SCAN+SOC single point with density of states (9 atoms, 108 k-points, 864-point k-mesh for the density of states): 44 s on 16 vCPUs (AMD EPYC).", "Together these used 74 vCPU-minutes."]}}